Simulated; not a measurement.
{"formula": "YSF", "space_group": "R-3m", "property": "orbital make-up of the electronic states", "method": {"name": "r²SCAN, with Löwdin's projections of the states", "program": "our DFT code", "known_error": "In our tests on 61 crystals, our DFT code and VASP agreed within 0.05 eV on a centre and 1 point on a share nine times in ten, but another choice of orbitals often changes a share by 10 to 60% of itself, and typically moves a centre by 0.1 eV, or by 0.3 for an early metal's d and 0.7 for a metal's p."}, "notes": ["Our DFT code projects the states on free atoms' orbitals, made orthogonal by Löwdin's method, and our own script averages over energy, so counts and shares are approximate.", "A shell's centre is the mean energy of the middle 80% of its filled states, over all its element's atoms, and its marks are the means around their 10% and 90% points. Its count includes its share of the bonds, so a formally empty shell has one too.", "What a shell has below the lowest energy that is counted, as in the 2s bands of N, O and F, is left out, so its count can be short.", "Energies are from the valence-band top, and states are counted down to −12 eV. A shell may have gaps between its marks, so its centre is a mean and needn't be a level. Weight in a distant band can pull a mark far out, and the centre too.", "The shares of the highest filled and the lowest empty state are means over any states that are degenerate with them. Those within 0.3 eV can differ, since a flatter band nearby can outweigh that state.", "The rest of the states lies in shells that aren't named, such as most elements' outer s, or in no orbital, as between the atoms. Most metals' empty p shells aren't projected on, so their neighbours' counts and shares take in part of that weight.", "The d shell of Y is wide enough to take in part of the neighbours' states, so its weight in the filled states can be too high.", "The remaining notes are on the crystal's structure and ground state.", "The gap in r²SCAN is typically 20 to 30% too narrow, by our tests."], "caution": "The crystal's structure or ground state is in some doubt; see the notes after the results.", "values": {"filled_shells": {"Y 4d": {"electrons_per_atom": 1.4, "centre_eV": -3.52, "lower_mark_eV": -10.3, "upper_mark_eV": -1.2}, "S 3p": {"electrons_per_atom": 4.8, "centre_eV": -1.56, "lower_mark_eV": -2.7, "upper_mark_eV": -0.6}, "F 2p": {"electrons_per_atom": 5.6, "centre_eV": -4.83, "lower_mark_eV": -6.3, "upper_mark_eV": -3.9}}, "shares_within_0.3_eV_of_the_valence_band_top_percent": {"S 3p": 94, "Y 4d": 5, "the rest": 2}, "shares_within_0.3_eV_of_the_conduction_band_bottom_percent": {"Y 4d": 85, "S 3p": 6, "F 2p": 1, "the rest": 7}, "shares_of_the_highest_filled_state_percent": {"S 3p": 99, "the rest": 1}, "shares_of_the_lowest_empty_state_percent": {"Y 4d": 88, "S 3p": 4, "F 2p": 2, "the rest": 7}}, "structure": {"cell": {"a": 3.998, "c": 25.362}, "sites": [["Y", "3a", 0, 0, 0], ["Y", "3b", 0, 0, 0.5], ["S", "6c", 0, 0, 0.1088], ["F", "6c", 0, 0, 0.3198]], "relaxed_in": "r²SCAN", "starting_structure": "a calculated one from the Open Quantum Materials Database"}, "ground_state": {"method": "r²SCAN", "program": "our DFT code", "energy_above_hull_meV_per_atom": 32, "magnetic_order": "none"}, "notes_on_the_results": {"notes": ["The remaining notes are on the crystal's structure and ground state.", "The crystal lies 32 meV per atom above another structure of this formula, one from the Materials Project in space group P4/nmm."]}, "run_times": {"this_property": ["Our DFT code, r²SCAN single point with density of states (6 atoms, 7×7×7 k-mesh, 16×16×16 k-mesh for the density of states): 6 s on 16 vCPUs (AMD EPYC)."]}}